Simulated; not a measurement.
{"formula": "Cr(SO4)2", "space_group": "C2/m", "property": "electric field gradients and quadrupole couplings", "method": {"name": "r²SCAN+U+rVV10 (U = 1 eV on Cr)", "program": "dft", "known_error": "In our tests on 74 crystals, none a known magnet or with a U, 83 quadrupole couplings lay typically 10% from the measured ones, but small ones can be far off, and in four salts with nearly degenerate d orbitals Fe's Mössbauer splittings were mostly 1.6 to 3 times too large."}, "notes": ["The gradients are for atoms at rest. Vzz is the tensor's principal value of largest size. A coupling is the size of eQVzz/h, for the isotope's tabulated quadrupole moment Q (Stone, IAEA, INDC(NDS)-0833, 2021). A site's number counts its element's sites in the structure's order.", "The gradients are those of the magnetic state, whose order, uneven filling of the orbitals or slight distortion can give a site a gradient or an asymmetry that the structure's symmetry forbids. Where it makes a site's atoms differ, the largest is given. An NQR line leaves out the hyperfine field of that order, which would split it.", "The remaining notes are on the crystal's structure and ground state.", "r²SCAN+U+rVV10 can choose the wrong magnetic order, or give one to a crystal that really has none."], "caution": "Some of these results are doubtful; see the notes after them.", "values": {"sites": {"Cr": {"Vzz_1e21_V_per_m2": -4.48, "asymmetry": 0.57, "isotope": "53Cr", "quadrupole_coupling_size_MHz": 16.3, "highest_NQR_line_MHz": 8.56}, "S": {"Vzz_1e21_V_per_m2": -5.18, "asymmetry": 0.04, "isotope": "33S", "quadrupole_coupling_size_MHz": 8.7, "highest_NQR_line_MHz": 4.35}, "O1": {"Vzz_1e21_V_per_m2": 13.7, "asymmetry": 0.06, "Vzz_axis": "towards a neighbouring S", "isotope": "17O", "quadrupole_coupling_size_MHz": 8.5, "highest_NQR_line_MHz": 2.55}, "O2": {"Vzz_1e21_V_per_m2": 10.8, "asymmetry": 0.28, "Vzz_axis": "towards a neighbouring S", "isotope": "17O", "quadrupole_coupling_size_MHz": 6.67, "highest_NQR_line_MHz": 1.97}, "O3": {"Vzz_1e21_V_per_m2": 11.2, "asymmetry": 0.38, "Vzz_axis": "at 14° to its shortest bond (to S)", "isotope": "17O", "quadrupole_coupling_size_MHz": 6.9, "highest_NQR_line_MHz": 2.02}}}, "structure": {"cell": {"a": 9.007, "b": 6.751, "c": 4.52, "beta": 98.8}, "sites": [["Cr", "2a", 0, 0, 0], ["S", "4i", 0.2009, 0, 0.6551], ["O", "4i", 0.1643, 0, 0.3218], ["O", "4i", 0.3586, 0, 0.7458], ["O", "8j", 0.1178, 0.171, 0.7761]], "relaxed_in": "r²SCAN+U+rVV10 (U = 1 eV on Cr)", "starting_structure": "a calculated one from the Alexandria database"}, "ground_state": {"method": "r²SCAN+U+rVV10", "program": "dft", "energy_above_hull_meV_per_atom": 120, "magnetic_order": "ferromagnetic", "kind_of_order_is_decided_in_this_method": false}, "notes_on_the_results": {"notes": ["By Löwdin's projections, O1's p orbital along the axis of Vzz holds 1.44 electrons, and the two across it 1.75 each on average; O2's p orbital along the axis of Vzz holds 1.45 electrons, and the two across it 1.70 each on average; O3's p orbital along the axis of Vzz holds 1.45 electrons, and the two across it 1.71 each on average. These counts move charge from anions to cations, so they compare only between sites with like neighbours, and to about 0.03 electron. In our tests such counts followed large changes of a gradient, but not always those of about 10%.", "At Cr and S, a coarser mesh of k-points may change the gradient by up to a quarter, or by 0.04 × 10²¹ V/m² where it is small.", "The remaining notes are on the crystal's structure and ground state.", "The crystal's relaxation moved far from the starting structure.", "The magnetic order is undecided, since the lowest states are too close to rank with confidence.", "The electrons with a U may settle in several states, and this is the lowest that a search found in this cell.", "The crystal comes out as a metal with its U, which suits insulators: a U favours moments, and an order of charges or orbitals that would open a gap can be missed."]}, "run_times": {"this_property": ["r²SCAN+U+rVV10 single point with electric field gradients, 2 runs (11 atoms, spin-polarised): 34 s (720 k-points) and 39 s (1,500 k-points) on 16 vCPUs (AMD EPYC).", "r²SCAN+U+rVV10 single point (11 atoms, 720 k-points, spin-polarised): 33 s on 16 vCPUs (AMD EPYC).", "Together these used 28 vCPU-minutes."]}}